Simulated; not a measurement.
{"formula": "CuAl2Se3I", "space_group": "Cm", "property": "electric field gradients and quadrupole couplings", "method": {"name": "r²SCAN+rVV10", "program": "dft", "known_error": "In our tests on 74 crystals, 83 quadrupole couplings of various elements lay typically 10% from the measured ones, and within 25% four times in five, though small ones can be far off."}, "notes": ["The gradients are for atoms at rest. Vzz is the tensor's principal value of largest size. A coupling is the size of eQVzz/h, for the isotope's tabulated quadrupole moment Q (Stone, IAEA, INDC(NDS)-0833, 2021). A site's number counts its element's sites in the structure's order.", "Spin–orbit coupling is left out, which can move the gradients at and beside I. In our tests it moved some heavy elements' by next to nothing, and Bi's in Bi₂Se₃ by over half.", "The remaining notes are on the crystal's structure and ground state.", "r²SCAN binds monovalent Cu in halides too weakly against divalent Cu and the metal, by 0.3 to 0.5 eV for each Cu atom in our tests against measurement. So it makes the real CuCl, CuBr and CuI unstable, and halides with less Cu too stable.", "r²SCAN+rVV10 puts Cu's and Ag's filled d levels too high, so such a compound's gap is typically 0.6 to 1.1 eV too narrow, and can close."], "caution": "Some of these results are doubtful; see the notes after them.", "values": {"sites": {"Cu": {"Vzz_1e21_V_per_m2": 2.33, "asymmetry": 0.58, "Vzz_axis": "at 60° to its shortest bond (to Se)", "isotope": "63Cu", "quadrupole_coupling_size_MHz": 12.4, "highest_NQR_line_MHz": 6.53}, "Al1": {"Vzz_1e21_V_per_m2": -0.56, "asymmetry": 0.32, "isotope": "27Al", "quadrupole_coupling_size_MHz": 2.0, "highest_NQR_line_MHz": 0.588}, "Al2": {"Vzz_1e21_V_per_m2": -1.13, "asymmetry": 0.72, "isotope": "27Al", "quadrupole_coupling_size_MHz": 4.0, "highest_NQR_line_MHz": 1.11}, "Se1": {"Vzz_1e21_V_per_m2": -12.7, "asymmetry": 0.66}, "Se2": {"Vzz_1e21_V_per_m2": -16.1, "asymmetry": 0.19}, "Se3": {"Vzz_1e21_V_per_m2": -17.8, "asymmetry": 0.5}, "I": {"Vzz_1e21_V_per_m2": 41.9, "asymmetry": 0.88, "isotope": "127I", "quadrupole_coupling_size_MHz": 698, "highest_NQR_line_MHz": 188}}}, "structure": {"cell": {"a": 13.094, "b": 3.881, "c": 6.955, "beta": 99.37}, "sites": [["Cu", "2a", 0, 0, 0], ["Al", "2a", 0.2611, 0, 0.7373], ["Al", "2a", 0.5081, 0, 0.4961], ["Se", "2a", 0.4456, 0, 0.8045], ["Se", "2a", 0.6977, 0, 0.5432], ["Se", "2a", 0.9467, 0, 0.3136], ["I", "2a", 0.2029, 0, 0.0661]], "relaxed_in": "r²SCAN+rVV10", "starting_structure": "a calculated one, made by putting other elements into a structure from the Materials Project or the Crystallography Open Database and relaxing it with the learned potential PET-OMat"}, "ground_state": {"method": "r²SCAN+rVV10", "program": "dft", "energy_above_hull_meV_per_atom": 28, "magnetic_order": "none"}, "notes_on_the_results": {"notes": ["By Löwdin's projections, Cu's d orbitals hold 9.86 electrons, and dxy + dx²−y² − (dxz + dyz)/2 − dz² is 0.00, with z along the axis of Vzz. These counts move charge from anions to cations, so they compare only between sites with like neighbours, and to about 0.03 electron. A positive imbalance makes Vzz more positive, but uneven p orbitals, which aren't counted, often outweigh it.", "Where the asymmetry is near 1, Vzz's sign and axis say little."]}, "run_times": {"this_property": ["r²SCAN+rVV10 single point with electric field gradients (7 atoms, 240 k-points): 60 s on 4 vCPUs (Intel Xeon).", "r²SCAN+rVV10 single point (7 atoms, 240 k-points): 54 s on 4 vCPUs (Intel Xeon).", "Together these used 7.6 vCPU-minutes."]}}